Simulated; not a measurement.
{"what": "The passage of one Pd atom through graphene with a divacancy whose 4 rim atoms are replaced by N.", "series": ["Metals through graphene with a divacancy whose 4 rim atoms are replaced by N (the metal changes)", "Pd through openings in graphene (the opening changes)"], "method": "Plane-wave PAW DFT in our DFT code, with a smooth cutoff about 510 eV, Gaussian smearing of 0.05 eV, a dipole correction and a search for lower electronic states at each minimum and top. Structures, and every value that names no other method, are from r²SCAN+rVV10 on a shifted 2×2 k-mesh, at its own lattice constant. The values of HSE06+rVV10, rev-vdW-DF2, RPBE are single points at those structures, and not their own minima or saddles. HSE06's rVV10 has our DFT code's own fitted damping. RPBE has no dispersion. Each value under energies includes the change that r²SCAN+rVV10 gave on a shifted 4×4 k-mesh. The periodic cell is neutral, with one guest, and the sheet free-standing, with no substrate, metal film or field. Energies are static, with no zero-point or thermal terms, and with collinear spin and no spin–orbit coupling.", "search": "The learned potential PET-MAD-S 1.6 proposed the structures: it dropped the atom on up to ten spots of each face (or of one, where they're alike) and put it at 16 random places in the sheet, all within 2.5 Å of the defect's middle. The minima and tops given here were then relaxed in r²SCAN+rVV10, with every atom free and the cell fixed, the tops by a climbing elastic band. The atom was also dropped into the widest channel in r²SCAN+rVV10 itself. The path is the lowest over all those hops, which may be joined through copies by symmetry. Hops that looked far lower than the highest weren't climbed. No path was tried on which the atom stays behind in place of one of the sheet's, so a lower route may exist.", "lab_check": "The barriers are unchecked, as we found no measured one for a metal's passage through a known opening. Against related measurements, mostly on supported sheets or bulk crystals, r²SCAN+rVV10 missed two of our marks. Taking a top under the free atom's energy plus 0.3 eV as passable, it gave 4 of 5 reported outcomes (3 of them inferred with DFT's help), but not the only one that was blocked, Au at bilayer silica. For K on graphene it gave a binding 46% (0.46 eV) stronger, and a height just over 7% lower, than those on graphite, against marks of 25% and 7%. It met our marks on 6 bond lengths in graphene's holes (1.2% off on average; 4 are EXAFS fits of N-doped carbon powders) and on adatoms' sites and magnetism (5 of 6 right, but not Co's site).", "known_errors": "The search can miss a lower path or minimum. A second one, with other random starts and twice the effort, moved 5 of 58 random cases' barriers by over 0.1 eV: one down by 0.4 eV (53%), and four up by 8 to 14%. Another learned potential led DFT to a barrier over 0.1 eV lower in 2 of 27 (by 4 to 5%), and to such a deeper minimum in 1 of 28 (by 7% of its binding). Cells about twice as large moved 10 barriers by 0.05 eV on average (1.5% of their mean, but 45% of the smallest), and their binding energies by up to 7%, though the cases that depend most on the k-mesh weren't among them. In 4 cases VASP, on the same structures, differed by up to 0.02 eV in the barrier (at most 8%) and up to 0.13 eV in the binding energy (29% of that one).", "definitions": "A minimum counts if the guest has pulled none of the sheet's atoms from its place and lies within 3.3 Å of the defect's axis, or else only where no other was found. A landing is the lowest such one that an atom dropped from that side relaxed into, which can lie within the sheet, or at which the proposed paths stopped at over 0.5 Å from the middle on that side, if the way from there has the same top. A barrier is the path's top over that landing, so it leaves out the energy to get away again afterwards. The binding energy is the free atom's and the empty sheet's, less that of the deepest minimum that counts, which needn't lie on the path. A height is over the sheet's middle plane, as that lies about the atom. The solid metal is fcc Pd.", "empty_sheet": {"cell": "C66N4", "unstrained_lattice_constant_A": 2.455, "faces_are_alike": true, "widest_straight_channel_radius_to_the_nuclei_A": 1.92, "buckling_A": 0.3, "cell_moment_muB": {"r²SCAN+rVV10": 0.0, "HSE06+rVV10": 0.0, "rev-vdW-DF2": 0.0, "RPBE": 0.0}, "work_function_of_the_upper_face_eV": 4.51, "about": "This is the lowest form that was found from starts near the plain cut. One whose atoms have hopped to other sites could be lower.", "largest_move_as_the_opening_relaxed_A": 0.17}, "free_atom_moment_muB": {"r²SCAN+rVV10": 0.0, "HSE06+rVV10": 0.0, "rev-vdW-DF2": 0.0, "RPBE": 0.0}, "outcome": "From above the atom relaxes as far as it does from below, so no barrier was found on the way in. What holds it back is the depth of its minimum. Another drop stopped further out, at a height of 1.9 Å and 4.6 eV higher in r²SCAN+rVV10, and the hop in from there wasn't climbed. In r²SCAN+rVV10 the opening holds the atom 4.8 eV more tightly than the perfect sheet does, so getting away costs more than passing.", "energies": {"barrier_from_above_eV": {"r²SCAN+rVV10": 0.0}, "binding_energy_eV": {"r²SCAN+rVV10": 6.36, "HSE06+rVV10": 5.86, "rev-vdW-DF2": 5.92, "RPBE": 4.57}, "deepest_minimum_over_the_solid_metal_eV": {"r²SCAN+rVV10": -1.92}, "deepest_minimum_over_an_adatom_on_the_perfect_sheet_eV": {"r²SCAN+rVV10": -4.84, "HSE06+rVV10": -4.67, "rev-vdW-DF2": -4.62, "RPBE": -3.91}}, "agreement": {"binding_energy": "The 4 functionals span 1.79 eV (28% of r²SCAN+rVV10's value), and agree on the sign."}, "landing_from_above": {"height_A": -0.0, "nearest_neighbours_A": {"N": [1.94, 1.94, 1.94, 1.94]}, "guest_hirshfeld_moment_muB": 0.0, "guest_bader_charge_e": 0.84, "largest_move_of_a_sheet_atom_A": 0.17, "cell_moment_muB": {"r²SCAN+rVV10": 0.0, "HSE06+rVV10": 0.0, "rev-vdW-DF2": 0.0, "RPBE": 0.0}, "work_function_of_the_upper_face_eV": 4.2}, "structures": {"about": "Cartesian positions in Å, from r²SCAN+rVV10, of the guest and of 24 of the sheet's atoms about its way.", "cell": [[14.728, 0.0, 0.0], [-7.364, 12.755, 0.0], [0.0, 0.0, 14.0]], "empty": ["C -1.75 2.47 -0.07", "N -0.57 1.83 -0.15", "C -1.82 3.90 -0.04", "C 1.82 -3.90 0.04", "N 0.57 -1.83 0.15", "C 1.75 -2.47 0.06", "N 1.87 0.43 -0.15", "C 3.02 -0.27 -0.07", "C 0.58 2.49 -0.12", "C 1.87 1.75 -0.12", "C -0.60 4.62 -0.04", "C 0.62 3.91 -0.06", "C 2.99 -1.72 0.00", "C 4.29 0.38 -0.04", "C 3.08 2.50 -0.06", "C -4.29 -0.38 0.04", "C -3.08 -2.50 0.06", "C -3.02 0.27 0.06", "N -1.87 -0.43 0.15", "C -2.99 1.72 0.00", "C -0.62 -3.91 0.06", "C 0.60 -4.62 0.04", "C -1.87 -1.75 0.12", "C -0.58 -2.49 0.12"], "landing_from_above": ["Pd 0.00 0.00 0.00", "C -1.74 2.47 0.00", "N -0.52 1.87 0.00", "C -1.80 3.90 0.00", "C 1.80 -3.90 0.00", "N 0.52 -1.87 0.00", "C 1.74 -2.47 0.00", "N 1.88 0.49 0.00", "C 3.01 -0.28 0.00", "C 0.66 2.57 0.00", "C 1.90 1.85 0.00", "C -0.60 4.64 0.00", "C 0.64 3.96 0.00", "C 2.97 -1.71 0.00", "C 4.28 0.39 0.00", "C 3.10 2.54 0.00", "C -4.28 -0.39 0.00", "C -3.10 -2.54 0.00", "C -3.01 0.28 0.00", "N -1.88 -0.49 0.00", "C -2.97 1.71 0.00", "C -0.64 -3.96 0.00", "C 0.60 -4.64 0.00", "C -1.90 -1.85 0.00", "C -0.66 -2.57 0.00"]}, "run_times": ["relaxation with r²SCAN+rVV10 in our DFT code (2 atoms): 4 s on 8 vCPUs (AMD EPYC).", "starting structures, relaxed by the learned potential PET-MAD-S 1.6 (70 atoms): 80 s on 4 vCPUs (AMD EPYC).", "r²SCAN+rVV10 relaxations in our DFT code, with searches for lower electronic states, 8 runs (70 to 71 atoms): 109 to 285 s each on 16 vCPUs (AMD EPYC, Intel Xeon).", "a search for resting places and paths, by the learned potential PET-MAD-S 1.6 (71 atoms): 142 s on 8 vCPUs (AMD EPYC).", "single points in our DFT code, with searches for lower electronic states, by r²SCAN+rVV10, rev-vdW-DF2, RPBE, 3 runs (1 to 71 atoms): 225 to 377 s each on 16 vCPUs (AMD EPYC).", "HSE06+rVV10 single point in our DFT code, started from r²SCAN+rVV10's, with searches for lower electronic states, 3 runs (1 to 71 atoms): 22 to 43 s each on one H200.", "r²SCAN+rVV10 relaxation of the solid metal in our DFT code (1 atoms): 19 s on 8 vCPUs (AMD EPYC)."]}